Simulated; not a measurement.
{"formula": "C15H17N5O", "space_group": "P-1", "property": "spin–orbit splittings at the band edges", "method": {"name": "r²SCAN with spin–orbit coupling", "program": "dft", "known_error": "In our tests on 11 semiconductors with no atom heavier than tellurium, r²SCAN's split-off energies were typically 5% under the measured ones (in Carrier and Wei, arXiv:cond-mat/0403409), while its gaps are usually too narrow, and its spin splittings have had only one test against measurement (Sakano et al., arXiv:1205.3005)."}, "notes": ["The bands, and so the gap, were made self-consistent with spin–orbit coupling, with no atom moved.", "The crystal has an inversion, which with time reversal keeps every level twofold, so no band's spins are split.", "Coordinates of k are in the reciprocal axes of the conventional cell.", "The remaining notes are on the crystal's structure and ground state.", "In a crystal of molecules, the gap in r²SCAN+rVV10 was typically 35 to 45% narrower than by G₀W₀ in our tests."], "values": {"r²SCAN_gap_without_the_coupling_eV": 2.36, "r²SCAN_gap_with_the_coupling_eV": 2.36, "valence_top_at": "near k = (0.08, 0.42, −0.04)", "conduction_bottom_at": "near k = (0.42, 0.5, −0.25)", "valence_spin_splitting_meV": 0, "valence_spin_splitting_coefficient_α_eV_Å": 0, "conduction_spin_splitting_meV": 0, "conduction_spin_splitting_coefficient_α_eV_Å": 0}, "structure": {"cell": {"a": 5.577, "b": 11.2, "c": 10.91, "alpha": 86.4, "beta": 78.01, "gamma": 85.58}, "sites": [["C", "2i", 0.0299, 0.258, 0.4224], ["C", "2i", 0.0347, 0.6532, 0.2648], ["C", "2i", 0.0635, 0.8663, 0.1843], ["C", "2i", 0.1205, 0.8922, 0.8279], ["C", "2i", 0.1237, 0.0743, 0.1165], ["C", "2i", 0.1633, 0.744, 0.1919], ["C", "2i", 0.1812, 0.0995, 0.7598], ["C", "2i", 0.2118, 0.7686, 0.8354], ["C", "2i", 0.2129, 0.9567, 0.1218], ["C", "2i", 0.2296, 0.5688, 0.8999], ["C", "2i", 0.2704, 0.8825, 0.4796], ["C", "2i", 0.2711, 0.9815, 0.766], ["C", "2i", 0.3778, 0.6631, 0.4807], ["C", "2i", 0.4012, 0.7139, 0.1273], ["C", "2i", 0.4638, 0.5959, 0.8032], ["H", "2i", 0.0577, 0.3537, 0.3987], ["H", "2i", 0.0839, 0.3053, 0.0419], ["H", "2i", 0.1406, 0.4942, 0.8737], ["H", "2i", 0.1464, 0.9462, 0.537], ["H", "2i", 0.2459, 0.1411, 0.0694], ["H", "2i", 0.2626, 0.9031, 0.3812], ["H", "2i", 0.2667, 0.5501, 0.994], ["H", "2i", 0.3, 0.1675, 0.7121], ["H", "2i", 0.2987, 0.5786, 0.5161], ["H", "2i", 0.4028, 0.933, 0.0794], ["H", "2i", 0.3683, 0.4306, 0.1628], ["H", "2i", 0.4326, 0.663, 0.3786], ["H", "2i", 0.4609, 0.9584, 0.7227], ["H", "2i", 0.4576, 0.8892, 0.4925], ["H", "2i", 0.4372, 0.2277, 0.2814], ["H", "2i", 0.4706, 0.5522, 0.7155], ["H", "2i", 0.4579, 0.3268, 0.4823], ["O", "2i", 0.1962, 0.1782, 0.3941], ["N", "2i", 0.0685, 0.423, 0.6731], ["N", "2i", 0.0784, 0.6809, 0.8958], ["N", "2i", 0.1981, 0.7617, 0.5177], ["N", "2i", 0.4002, 0.3066, 0.9299], ["N", "2i", 0.4367, 0.7264, 0.7839]], "relaxed_in": "r²SCAN+rVV10", "starting_structure": "a measured one from the Crystallography Open Database"}, "ground_state": {"method": "r²SCAN+rVV10", "program": "dft", "energy_above_hull_meV_per_atom": 198, "magnetic_order": "none"}, "notes_on_the_results": {"notes": ["Without the coupling, neither edge is a threefold level that lies clear of the other bands, so no split-off energy is given."]}, "run_times": {"this_property": ["r²SCAN single point, 2 runs (76 atoms): 12 s (16 k-points) and 31 s (72 k-points) on 16 vCPUs (Intel Xeon).", "r²SCAN single point with band energies, 3 runs (76 atoms, 16 k-points): from 14 s (bands at 81 k-points) to 33 s (bands at 45 k-points) on 16 vCPUs, summing to 76 s.", "r²SCAN+SOC single point with band energies (76 atoms, 16 k-points, with a search for the band edges over many further k-points): 17 s on 16 vCPUs (AMD EPYC).", "Together these used 36 vCPU-minutes."]}}